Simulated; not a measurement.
{"property": "energy of a planar fault", "host": "AlAs", "host_structure": "zinc-blende", "fault": "coherent twin boundary on (1 1 1)", "condition": "10×10²⁰ free holes per cm³", "series": ["The coherent twin boundary on (1 1 1) in zinc-blende AlAs, by free carriers"], "definition": "The energy is the excess over the perfect crystal, for each unit of the fault's area. The twin is a rotated one, which keeps the crystal's polarity. The carriers have a uniform background of opposite charge in place of dopants, in the neutral crystal's lattice. The smearing weakens their binding, and a deep level can draw only on the carriers of this short cell.", "method": "r²SCAN, with plane waves and PAW, in a periodic cell of 44 atoms with no vacuum, and two boundaries in its 72 Å. The stacking defines the structure, so none was searched for. The atoms and the cell relaxed along the normal, keeping the threefold symmetry. The plane waves faded out smoothly about a cutoff of 390 eV, with Gaussian smearing of 0.1 eV, and energies are taken to zero width. It was relaxed on 13×13×1 k-points, and its energy is on 25×25×2. The DFT code's search for lower electronic states ran on each final structure, and included magnetic ones. HSE06, PBEsol and LDA repeated it as single points on r²SCAN's structures, at 300, 300 and 300 eV. The structures were scaled by 0.999 for PBEsol and 0.991 for LDA, which brings the pure host to that functional's own volume. HSE06 took the coarser mesh, and its energies add r²SCAN's change from that to the finer one. There is no spin–orbit coupling, and no vibration or temperature. Neighbours are listed out to 3.00 Å, or to 1.22 times the nearest one's distance if that is more.", "known_errors": "Against measured intrinsic, I2 and single Shockley faults in 20 semiconductors, the median error was 10% (6 mJ/m²) in r²SCAN, 11% in HSE06, 18% in PBEsol and 29% in LDA. r²SCAN missed by a factor of 1.7 to 4.6 in ZnO, where it was low, and in GaN, InN, BeO, ZnS and ZnSe, where it was high. Other stackings' energies weren't checked. Cells half as long again moved 14 faults' energies by 1.2 mJ/m² (0.5%) on average, and at most by 9 (2.5%). The effect of strain or of carriers hasn't been checked against measurements.", "fault_energy_mJ_per_m2": {"r2SCAN": 10.7, "HSE06": 8.5, "PBEsol": 6.0, "LDA": 6.4}, "agreement": "The methods agree on the sign. They span 4.7, or 59% of their mean size.", "at_the_fault_r2SCAN": {"energy_for_each_cell_of_the_plane_meV": 9.3, "area_of_that_cell_ang2": 13.96, "on_the_coarser_mesh_mJ_per_m2": 11.5, "expansion_along_the_normal_ang": 0.016, "layers_by_cubic_or_hexagonal_stacking": "ccccchcccccccccchccccc", "nearest_inequivalent_atoms": [{"element": "As", "height_ang": -5.34, "stacking": "cubic", "neighbours_ang": "4 Al at 2.459", "bader_charge_e": -2.06}, {"element": "Al", "height_ang": -4.52, "stacking": "cubic", "neighbours_ang": "4 As at 2.459", "bader_charge_e": 2.11}, {"element": "As", "height_ang": -2.06, "stacking": "cubic", "neighbours_ang": "4 Al at 2.461", "bader_charge_e": -2.06}, {"element": "Al", "height_ang": -1.23, "stacking": "hexagonal", "neighbours_ang": "3 As at 2.462, 1 As at 2.467", "bader_charge_e": 2.1}, {"element": "As", "height_ang": 1.23, "stacking": "hexagonal", "neighbours_ang": "3 Al at 2.460, 1 Al at 2.467", "bader_charge_e": -2.06}, {"element": "Al", "height_ang": 2.05, "stacking": "cubic", "neighbours_ang": "4 As at 2.460", "bader_charge_e": 2.11}, {"element": "As", "height_ang": 4.51, "stacking": "cubic", "neighbours_ang": "4 Al at 2.459", "bader_charge_e": -2.06}, {"element": "Al", "height_ang": 5.33, "stacking": "cubic", "neighbours_ang": "4 As at 2.459", "bader_charge_e": 2.11}]}, "perfect_crystal_r2SCAN": {"space_group": "F-43m (216)", "unstrained_cell_to_which_the_indices_refer": {"a_ang": 5.679, "b_ang": 5.679, "c_ang": 5.679, "alpha": 90.0, "beta": 90.0, "gamma": 90.0}, "bulk_modulus_at_fixed_shape_and_sites_GPa": 76, "unstrained_gap_eV": 1.81, "atoms": [{"element": "As", "neighbours_ang": "4 Al at 2.459", "bader_charge_e": -2.06}, {"element": "Al", "neighbours_ang": "4 As at 2.459", "bader_charge_e": 2.11}]}, "structure_r2SCAN": {"space_group": "P6_3mc (186)", "cell_ang": [[4.016, 0.0, 0.0], [2.008, 3.478, 0.0], [0.0, 0.0, 72.163]], "atoms_ang": ["Al 0.000 0.000 -0.016", "As 0.000 0.000 2.443", "Al 4.016 2.318 3.262", "As 4.016 2.318 5.721", "Al 2.008 1.159 6.541", "As 2.008 1.159 9.000", "Al 0.000 0.000 9.820", "As 0.000 0.000 12.279", "Al 4.016 2.318 13.098", "As 4.016 2.318 15.557", "Al 2.008 1.159 16.384", "As 2.008 1.159 18.851", "Al 4.016 2.318 19.672", "As 4.016 2.318 22.130", "Al 0.000 0.000 22.950", "As 0.000 0.000 25.409", "Al 2.008 1.159 26.229", "As 2.008 1.159 28.688", "Al 4.016 2.318 29.508", "As 4.016 2.318 31.967", "Al 0.000 0.000 32.787", "As 0.000 0.000 35.246", "Al 2.008 1.159 36.065", "As 2.008 1.159 38.524", "Al 4.016 2.318 39.344", "As 4.016 2.318 41.803", "Al 0.000 0.000 42.623", "As 0.000 0.000 45.082", "Al 2.008 1.159 45.901", "As 2.008 1.159 48.361", "Al 4.016 2.318 49.179", "As 4.016 2.318 51.638", "Al 0.000 0.000 52.466", "As 0.000 0.000 54.932", "Al 4.016 2.318 55.754", "As 4.016 2.318 58.211", "Al 2.008 1.159 59.032", "As 2.008 1.159 61.491", "Al 0.000 0.000 62.311", "As 0.000 0.000 64.770", "Al 4.016 2.318 65.590", "As 4.016 2.318 68.049", "Al 2.008 1.159 68.868", "As 2.008 1.159 71.327"]}, "notes_on_the_results": {"doubts": ["In HSE06 the DFT code warned of excitonic_instability. That is a numerical caution on a cell with little or no gap, and not a finding."]}, "run_times": ["r²SCAN relaxation of the perfect crystal, in the DFT code (2 atoms): 7 s on 8 vCPUs (AMD EPYC).", "r²SCAN relaxation of a fault, with single points of it and of the perfect crystal, in the DFT code (44 atoms): 794 s on 16 vCPUs (AMD EPYC 9755).", "HSE06 single points on r²SCAN's structures, in the DFT code (44 atoms): 1,219 s on 32 vCPUs (Intel Xeon).", "PBEsol search for the perfect crystal's volume, in the DFT code (2 atoms): 4 s on 8 vCPUs (AMD EPYC).", "PBEsol single points on r²SCAN's structures, in the DFT code (44 atoms): 310 s on 16 vCPUs (AMD EPYC).", "LDA search for the perfect crystal's volume, in the DFT code (2 atoms): 10 s on 8 vCPUs (Intel Xeon).", "LDA single points on r²SCAN's structures, in the DFT code (44 atoms): 366 s on 16 vCPUs (AMD EPYC 9755)."]}